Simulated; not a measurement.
{"step": "CH3CH2I* → C2H5* + I*", "covered_by": "PhMe*, 2 in the cell, or 1.1 a nm²", "abbreviations": {"PhMe": "toluene, C7H8"}, "face": "Mo(110)", "about": "Part of a network of reactions for the thermal atomic layer deposition of Mo on itself. The slab was cut from the crystal at rev-vdW-DF2's lattice (a = 3.149 Å), and is 6.7 Å thick, with its lowest 50% of atoms held. In rev-vdW-DF2's tests of this slab with Cl, CO and an adatom, a finer k-mesh than the energies' moved an energy of adsorption by up to 0.03 eV (1.5%), a wider cell (where the site was the same) by 0.02 eV (0.8%), and more held layers by 0.02 eV (0.9%), where the percentages are of those energies' mean size. ", "method": "Plane-wave PAW DFT in our DFT code. rev-vdW-DF2 made the structures and vibrations, from starts that learned potentials proposed, and r²SCAN+rVV10, optB88-vdW and RPBE are single points on those structures. optB88-vdW is close kin to rev-vdW-DF2, so their agreement shows little. RPBE has no dispersion, so it binds large fragments too weakly, to the slab and to each other. A star marks what is adsorbed. Energies are electronic, with no zero-point energy unless they say so. PET-MAD ran with D3 dispersion. The slab is Mo100, with its lowest 50 atoms held, in a cell of 1.75 nm² by 25 Å, with a dipole correction. Its k-mesh is 2×2 shifted for structures and 3×3 for energies, which are extrapolated from a Gaussian smearing of 0.2 eV. Each energy had a search for lower electronic states. rev-vdW-DF2's also tested for a magnet, and the other methods have spin only where it found one. In a bond or a structure the slab's atoms are marked (s) and the layer's (l), and z is from the slab's highest atom under the layer alone. Atoms count as bonded within 1.22 times the sum of their covalent radii plus 0.1 Å, and hollows of different stacking aren't told apart. Wavenumbers are with the slab held still, so by the reduced mass the stretch of a bond to one of its atoms is too low, by up to about half where that atom is much the lighter. The layer is held still too, so the stretch of a heavy atom's bond to one of its light atoms can be several times too low. The layer's copies are spectators, and whatever the equation names is added to them. Every structure has that same count, which stay whole on the slab but are arranged anew, and its energy is taken against the layer alone, as its own search arranged it, which needn't be the lowest way. What is added can squeeze the spectators into the rest of a small cell, which can cost more than on a wide face at this coverage. Only a metal atom that is added, bare or in a complex, may bond to spectators, and not if one of its ligands is their like. Any other bond to one counts as another species, and so as another step. Whether such a layer would form, or last at a process's temperature, isn't tested here. Each reactant and product is at its lowest found, in a cell of its own with the whole layer.", "the_layer_alone_in_rev-vdW-DF2": {"copies_by_their_bonds": {"C to 1 Mo (×3); C to 2 Mo (×2); C to 3 Mo": 2}}, "search": "The learned potential PET-MAD began 18 scans and 40 guesses with the bonds half made, tried tops in 64 further arrangements of the spectators, and refined the lowest. DFT tried 4 of its lowest paths, and a lower one may exist. Moves between sites, of the spectators too, are taken to be faster than the step.", "known_errors": ["Against 15 barriers of small molecules on Ru, Rh, Ir and NiAl, derived from measurements (three are those of functionals that match molecular beams, one of them RPBE), the mean absolute error was 0.41 eV (46% of the mean size) in rev-vdW-DF2, 0.50 (55%) in r²SCAN+rVV10, 0.35 (39%) in optB88-vdW and 0.16 (18%) in RPBE. On average rev-vdW-DF2 put the 7 from the gas 0.56 eV (77%) too low, the 5 splittings on the surface 0.29 eV (31%) too low and the 3 recombinations 0.28 eV (22%) too high. In rev-vdW-DF2, 29 differences between them of over 0.2 eV (0.87 on average) were 58% off, and 86% had the right sign. So rev-vdW-DF2 missed our pass mark (0.2 eV and 25%, with differences under 50% off and 85% right in sign). RPBE met it. Trends between faces are barely tested. No measured case had a halogen, a precursor or a large ligand, or was on Mo or a silicide.", "That check is of clean faces. Among spectators only two values were checked, water's binding among O on Ru and CO's barrier to burning among O on Rh (with 0.44 of a layer, against the measured 0.5), and the mean absolute error was 0.18 eV (20% of the mean size) in rev-vdW-DF2, 0.33 (37%) in r²SCAN+rVV10, 0.18 (21%) in optB88-vdW and 0.27 (30%) in RPBE. These are too few for a pass.", "A lower arrangement may exist. A fragment that is no step's reactant has seldom had such a start.", "Of 161 random states and tops on covered faces, a search twice as long from another seed found one lower by over 0.1 eV for 29 (18%), by 1.12 eV at most, and only a higher one for 25. It found one for 1 of the 2 that had none.", "In 14 random cases with no spin in the narrower cells, VASP's r²SCAN+rVV10 gave the saddles' heights over their two ends within 0.008 eV of this program's on average (1.0% of their mean size), and 0.04 eV at worst."], "outcome": "The top is a saddle that was converged on DFT's forces, with a negative curvature along its mode. DFT relaxations from its two sides gave the structures before and after it. Those could stop at 0.05 eV/Å, so either may be a shelf and no true minimum.", "top_above_the_reactants_eV": {"covered": {"rev-vdW-DF2": 0.12, "r²SCAN+rVV10": 0.13, "optB88-vdW": 0.12, "RPBE": 0.23, "range": "0.11 eV, 73% of their mean size (0.01 eV without RPBE)"}, "clean": {"rev-vdW-DF2": 0.25, "r²SCAN+rVV10": 0.24, "optB88-vdW": 0.26, "RPBE": 0.31}}, "top_above_the_free_molecule_eV": {"covered": {"rev-vdW-DF2": -1.18, "r²SCAN+rVV10": -1.3, "optB88-vdW": -1.21, "RPBE": -0.18, "range": "1.12 eV, 116% of their mean size (0.12 eV without RPBE)", "signs": "agree"}, "clean": {"rev-vdW-DF2": -1.16, "r²SCAN+rVV10": -1.31, "optB88-vdW": -1.15, "RPBE": -0.24}}, "top_above_the_products_eV": {"covered": {"rev-vdW-DF2": 2.23, "r²SCAN+rVV10": 2.49, "optB88-vdW": 2.13, "RPBE": 1.92, "range": "0.57 eV, 26% of their mean size (0.36 eV without RPBE)"}, "clean": {"rev-vdW-DF2": 2.32, "r²SCAN+rVV10": 2.55, "optB88-vdW": 2.22, "RPBE": 2.0}}, "reaction_energy_eV": {"covered": {"rev-vdW-DF2": -2.11, "r²SCAN+rVV10": -2.36, "optB88-vdW": -2.01, "RPBE": -1.7, "range": "0.66 eV, 32% of their mean size (0.35 eV without RPBE)", "signs": "agree"}, "clean": {"rev-vdW-DF2": -2.07, "r²SCAN+rVV10": -2.31, "optB88-vdW": -1.96, "RPBE": -1.69}}, "rise_of_the_top_from_the_clean_face_eV": {"rev-vdW-DF2": -0.03, "r²SCAN+rVV10": 0.01, "optB88-vdW": -0.06, "RPBE": 0.06, "range": "0.12 eV, of values near zero (0.07 eV without RPBE)", "signs": "differ, but only by RPBE's"}, "rates": {"about": "By transition-state theory, at kT/h over the highest in free energy of the top and the two sides, with no tunnelling, diffusion or count of equivalent paths. Where two fragments meet, a constant is per site, and is to be multiplied by both coverages. The adsorbate's atoms vibrate harmonically on a rigid slab, with imaginary modes and those under 50 cm⁻¹ raised to that, which understates the entropy of what is loosely bound. They leave out the layer's own vibrations and the entropy of its arrangements.", "°C": [200, 300, 400], "forward": {"rev-vdW-DF2_zero_point_change_to_the_top_eV": -0.11, "rev-vdW-DF2_prefactor_over_the_top_at_300_°C_per_s": "3.4e+12", "log10_rate_constant_per_s": {"rev-vdW-DF2": [12.4, 12.5, 12.5], "r²SCAN+rVV10": [12.3, 12.4, 12.4], "optB88-vdW": [12.4, 12.4, 12.5], "RPBE": [11.3, 11.5, 11.7], "range": [1.1, 1.0, 0.8], "range_without_RPBE": [0.1, 0.1, 0.1]}}, "backward": {"rev-vdW-DF2_zero_point_change_to_the_top_eV": -0.05, "rev-vdW-DF2_prefactor_over_the_top_at_300_°C_per_s": "6.2e+13", "log10_rate_constant_per_s": {"rev-vdW-DF2": [-9.6, -5.4, -2.5], "r²SCAN+rVV10": [-12.3, -7.7, -4.4], "optB88-vdW": [-8.4, -4.5, -1.7], "RPBE": [-6.2, -2.7, -0.2], "range": [6.1, 5.0, 4.2], "range_without_RPBE": [3.9, 3.2, 2.7]}}, "from_the_gas": {"about": "Of an ideal gas that is trapped at every collision, and then either leaves or takes this step, on 15 sites a nm². It assumes a free way to where the path begins, which may be a ready hole in the layer, so the real chance may be orders of magnitude lower.", "collisions_per_site_and_s_at_10_Pa": [6500.0, 5900.0, 5400.0], "log10_chance_per_collision_if_the_way_in_is_free": {"rev-vdW-DF2": [0.0, 0.0, 0.0], "r²SCAN+rVV10": [0.0, 0.0, 0.0], "optB88-vdW": [0.0, 0.0, 0.0], "RPBE": [-0.9, -1.3, -1.5], "range": [0.9, 1.3, 1.5], "range_without_RPBE": [0.0, 0.0, 0.0]}}}, "in_rev-vdW-DF2": {"apart": {"CH3CH2I*": "I to 2 Mo", "C2H5*": "C to 3 Mo; H to 1 Mo (×3); C to 1 Mo", "I*": "I to 3 Mo"}, "along_the_path": {"before": {"eV_against_the_top_on_the_structures_mesh": -0.1, "parting_C5–I8_Å": 2.37, "bonded": "I to 3 Mo"}, "top": {"eV_against_the_top_on_the_structures_mesh": 0.0, "parting_C5–I8_Å": 2.76, "bonded": "I to 3 Mo"}, "after": {"eV_against_the_top_on_the_structures_mesh": -1.22, "parting_C5–I8_Å": 3.92, "bonded": "H to 3 Mo; I to 3 Mo"}}, "at_the_top": {"bonds_to_the_slab_Å": {"I8–Mo(s)": [2.79, 2.83, 3.1]}, "own_bonds_Å": {"C1–H2": 1.2, "C1–H3": 1.1, "C1–H4": 1.1, "C1–C5": 1.45, "C5–H6": 1.09, "C5–H7": 1.09}, "bader_charge_e": -0.43, "bader_charges_e": {"C1": -0.03, "H2": -0.06, "H3": 0.01, "H4": 0.02, "C5": -0.11, "H6": 0.02, "H7": 0.02, "I8": -0.31}, "work_function_eV": {"the_layer_alone": 3.99, "with_it": 3.8}, "wavenumbers_cm-1": "73i 31 52 66 87 107 122 272 314 581 695 829 930 1051 1154 1174 1358 1392 1433 1811 2942 3003 3055 3146", "to_the_nearest_spectators_Å": ["H4–H(l) 3.22", "I8–H(l) 3.34"], "structure_Å": "C1 0.00 0.00 2.98; H2 0.34 0.34 1.88; H3 -0.85 -0.67 2.80; H4 0.89 -0.58 3.28; C5 -0.30 1.12 3.84; H6 0.46 1.50 4.53; H7 -1.34 1.36 4.09; I8 -0.19 3.37 2.24; Mo(s) -1.63 2.72 -0.10; Mo(s) 1.18 2.67 -0.09; Mo(s) 0.21 5.30 -0.14; H(l) 3.95 0.12 2.60; H(l) -2.79 5.45 2.19"}}, "notes": ["Some of the clean face's values are from a cell of another width.", "Past the top further bonds part, to give C2H4* + H* + I*, so the path doesn't end at the equation's products."], "doubts": ["The barrier to getting through the layer from the gas has no estimate here, and may be what limits this step."], "run_times": ["a search for a fragment's layers with the learned potential PET-MAD (175 atoms): 1,630 s on 16 vCPUs (AMD EPYC).", "anneals by molecular dynamics, and relaxations with a learned potential, and not DFT (130 atoms): 56 s on one shared H100.", "relaxations with a learned potential, and not DFT (130 atoms): 2 s on one shared H100.", "rev-vdW-DF2 relaxation of a slab in our DFT code, 4 runs (130 atoms): 280 to 447 s each on 16 vCPUs (AMD EPYC).", "rev-vdW-DF2 single point on a slab in our DFT code, with a search for lower electronic states, 3 runs (130 to 138 atoms): 67 to 782 s each on 16 vCPUs (AMD EPYC).", "a search for a fragment's poses with the learned potential PET-MAD (108 atoms): 541 s on 16 vCPUs (AMD EPYC).", "a search for a step's saddles with the learned potential PET-MAD, 2 runs (108 to 138 atoms): 1,300 to 1,493 s each on 16 vCPUs (AMD EPYC, Intel Xeon).", "a search for a fragment's poses among spectators with the learned potential PET-MAD (138 atoms): 365 s on 16 vCPUs (AMD EPYC).", "rev-vdW-DF2 search for a saddle and its ends in our DFT code, with the learned potential PET-MAD choosing the steps (138 atoms): 5,179 s on 16 vCPUs (Intel Xeon).", "r²SCAN+rVV10 single point on a slab in our DFT code, with a search for lower electronic states, 2 runs (130 to 138 atoms): 302 to 367 s each on 16 vCPUs (AMD EPYC).", "optB88-vdW single point on a slab in our DFT code, with a search for lower electronic states, 2 runs (130 to 138 atoms): 108 to 215 s each on 16 vCPUs (AMD EPYC, Intel Xeon).", "RPBE single point on a slab in our DFT code, with a search for lower electronic states, 2 runs (130 to 138 atoms): 120 to 186 s each on 16 vCPUs (Intel Xeon).", "rev-vdW-DF2 force constants of an adsorbate by finite differences in our DFT code, 2 runs (138 atoms): 883 to 3,705 s each on 16 vCPUs (AMD EPYC, Intel Xeon)."]}